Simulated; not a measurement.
{"formula": "Zr2Pt2SnGe", "space_group": "Pm", "property": "band gap under pressure", "method": {"name": "r²SCAN, from cells of slightly less and more volume with the shape and atoms relaxed, at 0 K", "program": "dft", "known_error": "In our tests of r²SCAN on nine mostly stiff crystals without moments, the gap's dE/d ln V was on average 1.0 eV from the measured one and its dE/dP 7 meV per GPa, though a soft crystal's error per GPa can be many times that."}, "notes": ["The slopes leave out spin–orbit coupling, which can change them.", "The remaining notes are on the crystal's structure and ground state.", "In an intermetallic compound, boride, carbide or silicide of a transition metal, the gap in r²SCAN can be too wide as well as too narrow.", "With spin–orbit coupling a gap in r²SCAN is usually too narrow, so it needn't be nearer the real one than the gap without."], "caution": "The crystal's structure or ground state is in some doubt; see the notes after the results.", "structure": {"cell": {"a": 10.871, "b": 4.439, "c": 10.874, "beta": 109.5}, "sites": [["Zr", "1a", 0, 0, 0], ["Zr", "1a", 0.2441, 0, 0.7518], ["Zr", "1a", 0.4936, 0, 0.4896], ["Zr", "1a", 0.7492, 0, 0.2475], ["Zr", "1b", 0.1213, 0.5, 0.3671], ["Zr", "1b", 0.3699, 0.5, 0.1227], ["Zr", "1b", 0.6267, 0.5, 0.8768], ["Zr", "1b", 0.8688, 0.5, 0.6216], ["Pt", "1a", 0.244, 0, 0.9993], ["Pt", "1a", 0.497, 0, 0.7473], ["Pt", "1a", 0.741, 0, 0.4919], ["Pt", "1a", 0.9981, 0, 0.2439], ["Pt", "1b", 0.1202, 0.5, 0.627], ["Pt", "1b", 0.3697, 0.5, 0.3662], ["Pt", "1b", 0.627, 0.5, 0.1278], ["Pt", "1b", 0.8777, 0.5, 0.8773], ["Sn", "1a", 0.4976, 0, 0.9989], ["Sn", "1a", 0.747, 0, 0.7472], ["Sn", "1a", 0.9967, 0, 0.4972], ["Sn", "1b", 0.371, 0.5, 0.6219], ["Ge", "1a", 0.246, 0, 0.2456], ["Ge", "1b", 0.121, 0.5, 0.8736], ["Ge", "1b", 0.6211, 0.5, 0.3703], ["Ge", "1b", 0.8735, 0.5, 0.1226]], "relaxed_in": "r²SCAN", "starting_structure": "a calculated one from the Open Quantum Materials Database"}, "values": {"gap_slope_with_pressure_meV_per_GPa": 10.7, "gap_slope_with_log_volume_eV": -1.62, "least_direct_gap_slope_with_log_volume_eV": -1.62, "hydrostatic_bulk_modulus_GPa": 151}, "ground_state": {"method": "r²SCAN", "program": "dft", "energy_above_hull_meV_per_atom": 14, "band_gap_eV": 1.21, "band_gap_with_spin_orbit_eV": 1.07, "magnetic_order": "none"}, "notes_on_the_results": {"notes": ["With 2% less and more volume (steps of 0.02 in ln V), and the shape and atoms relaxed, the pressure changes by +3.15 and −2.88 GPa, which is a bulk modulus of 151 GPa. Each 1% of volume changes a by 0.34%, b by 0.33% and c by 0.33%, and the angles too.", "The r²SCAN gap changes by +33 meV when squeezed and by −32 meV when stretched, so dE/d ln V is −1.62 eV and dE/dP is 10.7 meV per GPa.", "The gap stays direct, so the least direct gap has nearly the same slope.", "The remaining notes are on the crystal's structure and ground state.", "The ground state's band edges weren't searched for again with spin–orbit coupling, so its gap with that may be too wide."]}, "run_times": {"this_property": ["r²SCAN relaxation in a fixed cell, 7 runs (24 atoms, 84 k-points): from 46 s (1 step) to 2.3 min (4 steps) on 16 vCPUs (Intel Xeon), summing to 11 min.", "r²SCAN single point with band energies, 3 runs (24 atoms, 24 k-points, bands at 36 k-points): 29 to 40 s each on 16 vCPUs (Intel Xeon), summing to 1.7 min.", "Together these used 3.3 vCPU-hours."]}}